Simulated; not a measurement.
{"material": "amorphous Al₃₉Ta₃₆Ti₂₅ oxide", "nominal_atomic_percent": {"Al": 13.07, "O": 66.5, "Ta": 12.06, "Ti": 8.38}, "how_its_cells_were_made": "The learned potential PET-MAD-S 1.6 cooled 6 melts of about 100 atoms (starting temperature 3400 to 4400 K) at 75 to 97 K/ps, with its pressure corrected to DFT's, to 45% of their starting temperature, and then to 300 K in a few ps. VASP, in r²SCAN+rVV10 without spin, then relaxed each glass's atoms and volume at 0 K. Springs kept the hot anions from pairing. So fast a quench leaves more disorder than a real glass has, and the composition may really crystallise or unmix.", "cell": "Number 3 of 6. One cell's values scatter about the glass's.", "atoms_in_the_cell": {"Al": 14, "O": 67, "Ta": 12, "Ti": 8}, "structure": {"method": "A learned potential's quench, last relaxed in r²SCAN+rVV10 by our DFT code.", "cubic_cell_side_angstrom": 10.857, "positions_angstrom": {"Al": [[9.45, 2.02, 0.62], [5.72, 6.28, 9.54], [5.87, 4.31, 2.93], [7.59, 4.42, 0.0], [9.18, 9.24, 3.43], [7.05, 9.18, 8.84], [10.48, 3.7, 9.54], [2.23, 1.83, 1.71], [2.28, 10.66, 3.96], [3.85, 10.53, 0.12], [9.99, 1.31, 8.09], [7.82, 3.33, 7.84], [10.35, 4.0, 6.87], [7.44, 6.72, 2.69]], "O": [[8.18, 7.87, 3.77], [8.38, 6.26, 5.96], [2.66, 0.84, 7.48], [8.34, 8.64, 7.54], [8.39, 8.76, 10.04], [6.29, 10.25, 7.54], [2.53, 1.45, 4.88], [6.34, 7.42, 1.6], [1.72, 3.44, 1.27], [5.72, 7.9, 8.7], [2.28, 0.4, 0.55], [6.05, 1.29, 3.13], [10.26, 10.42, 8.3], [6.83, 9.77, 5.05], [6.01, 7.6, 6.03], [7.36, 3.37, 3.79], [8.87, 3.47, 6.13], [2.71, 7.12, 8.16], [0.97, 7.08, 4.54], [6.58, 4.0, 1.35], [4.9, 3.6, 4.55], [1.03, 4.82, 9.32], [6.56, 4.01, 6.68], [8.66, 5.85, 1.78], [0.35, 5.6, 6.66], [0.36, 2.74, 7.87], [10.3, 0.5, 0.95], [4.07, 10.59, 4.02], [2.0, 9.24, 2.76], [8.2, 1.17, 4.94], [4.06, 9.16, 6.52], [4.85, 1.08, 0.47], [9.67, 4.85, 4.08], [1.55, 9.78, 5.32], [0.09, 0.87, 6.38], [7.75, 1.58, 0.9], [3.65, 2.24, 2.62], [7.27, 5.82, 9.96], [5.36, 1.18, 5.98], [4.63, 7.96, 3.6], [2.27, 4.6, 3.97], [10.41, 6.88, 9.43], [0.36, 8.28, 7.57], [2.51, 6.78, 1.87], [4.11, 9.06, 0.98], [1.28, 0.74, 2.79], [9.46, 3.94, 0.25], [9.58, 9.3, 5.21], [8.21, 1.51, 7.62], [3.19, 3.44, 6.85], [10.49, 8.74, 2.35], [9.52, 2.64, 2.39], [4.36, 5.17, 2.31], [3.96, 6.09, 5.85], [5.17, 1.64, 8.7], [0.54, 9.14, 10.61], [0.52, 5.57, 2.47], [8.55, 10.67, 2.79], [3.95, 10.1, 9.28], [6.81, 10.64, 9.9], [4.45, 6.47, 10.73], [6.67, 5.65, 3.84], [9.3, 4.27, 8.35], [0.62, 3.5, 5.49], [7.18, 3.14, 9.57], [4.98, 5.56, 8.04], [10.02, 1.96, 9.79]], "Ta": [[0.74, 10.2, 1.35], [7.93, 1.56, 3.08], [1.77, 2.15, 6.41], [4.45, 0.21, 7.8], [6.37, 1.46, 10.37], [0.1, 9.79, 6.4], [7.83, 8.0, 5.82], [0.97, 6.35, 8.28], [4.5, 7.34, 1.52], [10.04, 8.73, 9.32], [4.4, 7.38, 7.26], [4.69, 4.42, 6.32]], "Ti": [[0.67, 5.19, 4.56], [7.06, 0.56, 6.2], [1.15, 7.59, 2.87], [9.81, 4.6, 2.17], [4.55, 1.68, 4.04], [5.04, 9.16, 4.77], [2.56, 4.83, 2.2], [7.97, 4.57, 5.04]]}}, "density": {"method": "The volume that VASP's r²SCAN+rVV10 gave after the learned potential's quench.", "known_error": "It was 4% from the measured density (root mean square) in 45 oxide glasses and dense films.", "g_per_cm3": 5.2}, "thermal_conductivity": {"method": "Calculated by the harmonic theory of Allen and Feldman, in r²SCAN+rVV10 without spin, by our plane-wave PAW DFT code. That relaxed the cell's atoms again at its volume, to 0.003 eV/Å, and found its force constants by perturbation theory, at 500 eV and Γ. They were interpolated to 4×4×4 wavevectors, with the long-ranged forces of the Born charges. A mode's diffusivity sums its couplings to the others by the heat flux, and we gave that sum's delta function a Gaussian's standard deviation of 1.3 meV, which is four spacings of the lower half of the modes. The modes have Bose–Einstein statistics, and the structure is frozen at every temperature. Anharmonicity, the long free paths of sound waves, any electrons' heat and a film's interfaces are left out.", "known_error": "It usually reads low, and it failed its check on films. For about 55 bulk oxide glasses at room temperature, it gave a median 0.8 of the measured value, and 0.65 to 1.1 for eight in ten. About a quarter of those were measured as diffusivities, which we multiplied by our own heat capacities. For 19 oxide and nitride films the median was 0.8 too, but that range was 0.5 to 1.6, and it predicted the changes between one laboratory's films no better than assuming none. In–Zn and In–Ga–Zn oxides read 0.45 to 0.75, and no oxide of Hf or Zr could be checked. Other temperatures are nearly unchecked, and the cold values can be much lower still, as Si₃N₄'s was at 100 K.", "at_300_k_w_per_m_k": 0.799, "along_x_y_and_z_at_300_k_w_per_m_k": [0.78, 0.857, 0.759], "by_temperature_w_per_m_k": {"100 K": 0.36, "150 K": 0.519, "200 K": 0.64, "250 K": 0.731, "300 K": 0.799, "400 K": 0.888, "500 K": 0.941, "600 K": 0.974}}, "dielectric_response": {"method": "Perturbation theory in r²SCAN+rVV10 by our DFT code, on a shifted 2×2×2 mesh, with the ions' part from the harmonic modes at Γ. One soft mode can dominate that part in a cell.", "known_error": "These weren't themselves checked against measurements. In 356 oxide cells both constants were a median 2% above those of a method in VASP, whose static constant erred by about 25% against measured oxides. That one was 1.6 to 1.8 times too high for five of nine films with much La or Zr, and only 0.4 to 0.6 of the four highest measured constants, those of Nb₂O₅, SrTa₂O₆, LaLuO₃ and a bismuth borate.", "electronic_dielectric_constant": 3.79, "static_dielectric_constant": 15.2, "mean_born_charges_e": {"Al": 3.13, "O": -2.2, "Ta": 5.67, "Ti": 4.4}}, "run_times": ["r²SCAN+rVV10 relaxation, perturbation theory with a field and Allen–Feldman sums in our DFT code (101 atoms): 500 s on 16 vCPUs (AMD EPYC)."]}